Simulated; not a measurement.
{"formula": "Ti6Sb2N", "space_group": "P-3m1", "property": "magnetic ground state among collinear orders", "method": {"name": "r²SCAN", "program": "dft", "known_error": "On metals with no moment on V to Ni or in an f shell in our tests, it told rightly whether a magnet has a net moment or is an antiferromagnet in 4 of 7, gave moments to 7 of 18 that have no magnetic order, and made weak magnets' moments several times too large. Its competing phases and elements may have used any of our builds. Put on one zero, their energies agreed within 0.13 meV per atom in nine of ten, but about one magnetic run in fifty ended in another state."}, "notes": ["The values leave out spin–orbit coupling."], "caution": "Some of these results are doubtful; see the notes after them.", "structure": {"cell": {"a": 5.873, "c": 4.814}, "sites": [["Ti", "6i", 0.1624, 0.8376, 0.2595], ["Sb", "2d", "1/3", "2/3", 0.752], ["N", "1a", 0, 0, 0]], "relaxed_in": "r²SCAN", "starting_structure": "a calculated one from the Alexandria database"}, "values": {"magnetic_order": "ferromagnetic", "kind_of_order_is_decided_in_this_method": false, "net_moment_μB_per_formula_unit": 0.31, "magnetisation_T": 0.025, "spin_polarisation_at_fermi_level_percent": -6, "list_of_orders": [{"order": "parallel spins", "energy_meV_per_magnetic_atom": -1.1}, {"order": "no moments", "energy_meV_per_magnetic_atom": 0}]}, "ground_state": {"method": "r²SCAN", "program": "dft", "energy_above_hull_meV_per_atom": 43}, "notes_on_the_results": {"notes": ["By their coarse meshes of k-points, the list's energies can be several meV off.", "The polarisation is averaged over about 0.1 eV, and is negative since it favours the minority spin.", "The magnetic order is undecided, since the lowest states are too close to rank with confidence. One of them has no moments, and the values are for another. The pairs that N bridges at over 140° are Ti–N–Ti at 4.14 Å (180°). The moment lies between the atoms. DFT often gives a metal weak moments that the real one lacks, so this one's may not be real.", "No state is clearly lower than this one, of those found from seven collinear starts. The list's distances and energies, per Ti, are from rougher runs with fewer k-points, on the structure relaxed from parallel spins. With the full k-points, and relaxed only where that promised a gain, the best other state lies 0.1 meV per Ti higher. One rougher run, whose opposed spins are slight within the atomic spheres, ended 1.0 meV per Ti above parallel spins, and isn't counted among the other states.", "Its states at the Fermi level have no value with spin–orbit coupling, since the ground state and the further runs with it and without it don't all have the same net moment, which may or may not be the coupling's doing."]}}